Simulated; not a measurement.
{"material": "amorphous SiO₂/largely crystalline HfO₂ with an oxide layer of 50% Ce and 50% Sr", "family": "dipole layers between amorphous silica and largely crystalline hafnia", "design": {"dopant": "Sr", "codopant": "Ce", "share": 50}, "added_cations_1e14_per_cm2": {"Ce": 3.63, "Sr": 3.63}, "method": "Learned potentials made this structure. NEP89 quenched the two films, and PET-MAD relaxed them, and then, with every mass set to 25 u, melted the middle of the stack at 5000 K, held it at 3200 K for 4.5 ps, cooled it to 1400 K in 9 ps and then to 100 K, and relaxed it. r²SCAN at 500 eV (PAW, Γ point, dipole correction) then relaxed it for up to 12 steps, towards 0.12 eV/Å. Atoms tagged 0 stayed where the potentials put them, and those tagged 2 moved as one body. The undoped stacks' and crystalline oxides' values were calculated beforehand in the DFT code, with the same PAW files. A threshold shift is the vacuum step of a blank, which is the same stack with a layer of HfO₂, less this stack's.", "check_against_measurements": "This method missed its check: for six elements, differences between mean shifts were 0.32 V off, where 0.25 was allowed and predicting no change gives 0.44. That supports a large change's direction, and not its size. The other quantities are unchecked. No measured shift was compared for Ce. Measured with Sr alone, in other stacks: the most negative of five caps of unknown dose (Kirsch et al., Applied Physics Letters, 2008), whose shifts were 0.25 to 0.6 V in size (Sivasubramani et al., VLSI Symposium 2007).", "limits": "There is no silicon channel, gate metal or fixed charge, and the layer was put at the interface by hand. The potentials have no explicit long-range electrostatics. PET-MAD's energies favour large dipoles more than r²SCAN's do, so it probably exaggerates differences between layers. The slab's free faces can set its gap. The melt's height is fixed by an assumed volume for each oxide, which the added thickness mostly repeats.", "note": "This is one small glass. Its step scatters from glass to glass by 0.6 to 1.2 V, depending on the layer, so only the mean of many is a prediction. A state's shares are as the DFT code divides it among the atoms, and another division would give other shares.", "zero_of_the_shifts": "The blank only adds HfO₂ to HfO₂, which should shift nothing, yet its vacuum step lies 0.26 ± 0.05 V from that of the stack with no layer, for an unknown cause. So the zero of these shifts is unsure by about that much, and those from the blank were mostly more negative than the measured ones.", "threshold_shift_of_all_cells_V": {"mean": -0.709, "standard_error": 0.071, "cells": 123, "mean_from_the_stack_with_no_layer": -0.44}, "r2SCAN": {"vacuum_step_hafnia_less_silica_eV": -0.002, "slab_gap_eV": 1.162, "highest_filled_state_shares": {"O": 0.93, "Si": 0.0, "Hf": 0.06, "Sr": 0.0, "Ce": 0.01}, "lowest_empty_state_shares": {"O": 0.03, "Si": 0.0, "Hf": 0.0, "Sr": 0.0, "Ce": 0.97}, "threshold_shift_V": -1.547, "largest_force_left_eV_per_angstrom": 0.119, "dopants": {"Ce": {"effective_coordination_number": 4.59, "oxygen_bond_angstrom": 2.186, "share_of_its_oxygens_on_Si": 0.22, "share_of_its_oxygens_on_Hf": 0.61}, "Sr": {"effective_coordination_number": 5.19, "oxygen_bond_angstrom": 2.545, "share_of_its_oxygens_on_Si": 0.35, "share_of_its_oxygens_on_Hf": 0.6}}, "Si_O_Si_bridges": 44, "oxygens_on_one_Si": 8, "O_O_bonds": 0}, "structure_from_the_learned_potentials": {"cell_angstrom": [10.5, 10.5, 30.0], "elements": "O O Si O O O O O O O Si O O O Si Si O O Si Si O O Si Si O O Si O Si Si O Si Si Si Si Si O Si Si O Si O Si O O O O O Si O O O O O O Si O O O O O O O Si O O Si O O O O O Hf O O Hf O O O O O Hf Hf Hf O Hf O O O O Hf O O O Hf O O Hf Hf O O O O O O O Hf O O O Hf Hf Hf O O O O O O O O Hf O O O Hf Hf Hf O Hf O Hf O O Hf O O O O Hf Hf Hf O O Sr O O O Ce Sr Ce O O Sr O Sr Ce O O O O O Ce O", "tags": "01011101001011010000100101111100011100000000010100001111011111011111100021121221221111222221221111221121121221112112212122112112122221121122122111111111111111111111", "positions_angstrom": [[8.918, 8.432, 8.677], [3.058, 0.96, 12.21], [9.775, 1.052, 7.444], [8.095, 10.02, 10.435], [7.99, 7.435, 11.08], [5.83, 0.127, 11.437], [4.837, 8.443, 8.275], [0.807, 0.318, 11.218], [6.283, 1.078, 8.891], [0.777, 1.049, 6.856], [5.641, 9.69, 12.777], [5.702, 6.305, 5.847], [1.616, 3.257, 16.545], [4.829, 6.8, 10.259], [7.134, 6.383, 6.719], [1.4, 1.827, 15.874], [3.78, 4.45, 5.592], [2.109, 9.531, 5.731], [1.842, 8.138, 6.573], [5.511, 2.351, 8.245], [7.012, 8.821, 13.062], [2.535, 3.349, 7.546], [4.111, 5.93, 6.243], [8.557, 3.363, 10.734], [6.579, 3.515, 8.023], [8.314, 6.667, 16.842], [0.369, 1.51, 10.245], [4.597, 8.431, 12.379], [7.505, 7.322, 12.625], [8.855, 8.572, 10.279], [4.159, 5.885, 7.866], [8.142, 3.76, 7.745], [2.794, 3.078, 9.115], [2.861, 2.319, 13.135], [2.404, 4.98, 11.503], [0.847, 7.63, 12.028], [8.94, 2.442, 7.144], [2.239, 0.499, 6.429], [9.228, 8.556, 7.087], [8.087, 7.658, 6.317], [5.133, 6.892, 8.71], [8.111, 5.044, 6.72], [3.501, 2.99, 6.281], [4.367, 2.756, 9.314], [4.866, 2.257, 6.771], [10.046, 2.659, 11.055], [2.849, 6.98, 5.924], [6.136, 6.374, 12.49], [3.508, 9.333, 8.605], [3.264, 0.193, 7.711], [6.653, 6.576, 8.261], [2.259, 8.384, 8.142], [8.182, 6.736, 13.947], [1.374, 6.218, 11.343], [3.706, 5.699, 12.255], [2.32, 10.205, 11.445], [0.204, 7.961, 6.629], [2.606, 4.434, 9.999], [7.519, 2.097, 10.804], [5.118, 7.041, 17.043], [5.281, 10.493, 14.097], [2.088, 0.669, 16.759], [8.663, 4.085, 9.256], [6.926, 0.654, 10.362], [3.226, 9.804, 10.136], [8.206, 4.199, 12.047], [4.732, 6.904, 11.851], [1.763, 1.999, 9.636], [0.371, 7.162, 13.461], [9.102, 10.183, 6.834], [2.8, 1.732, 5.499], [9.939, 0.973, 9.063], [10.351, 7.977, 24.075], [9.867, 7.37, 19.34], [0.11, 2.176, 18.889], [6.85, 2.729, 24.077], [10.311, 4.899, 18.494], [1.604, 4.022, 24.449], [3.351, 1.254, 22.688], [10.479, 8.436, 15.982], [10.349, 9.228, 22.491], [3.351, 2.728, 24.075], [4.954, 1.034, 18.886], [5.13, 6.551, 19.103], [3.066, 2.204, 19.316], [8.432, 6.007, 18.771], [8.601, 1.583, 24.501], [3.351, 6.505, 22.689], [6.852, 6.504, 22.689], [8.599, 9.272, 24.449], [8.601, 5.392, 22.976], [5.383, 2.633, 20.064], [10.352, 6.506, 22.685], [1.6, 1.581, 24.499], [3.312, 8.941, 20.397], [8.509, 2.557, 20.968], [5.021, 10.448, 20.841], [10.001, 3.607, 20.292], [3.351, 7.978, 24.076], [5.1, 1.582, 24.501], [1.615, 10.476, 20.794], [2.079, 3.618, 12.39], [10.35, 1.255, 22.689], [5.824, 5.07, 15.068], [1.628, 6.407, 16.811], [5.101, 6.832, 24.501], [9.504, 3.047, 17.147], [6.85, 9.227, 22.493], [10.35, 3.979, 22.495], [9.509, 4.289, 15.6], [6.738, 9.225, 20.329], [10.484, 8.951, 20.388], [6.852, 7.977, 24.076], [5.048, 7.917, 20.614], [6.589, 10.418, 18.745], [5.096, 4.022, 24.45], [8.597, 4.024, 24.451], [1.591, 4.597, 20.668], [6.851, 1.255, 22.689], [3.434, 10.162, 18.74], [8.603, 6.831, 24.501], [5.101, 0.141, 22.976], [6.528, 5.137, 18.792], [3.268, 7.597, 18.809], [3.35, 3.978, 22.491], [3.551, 3.826, 20.372], [6.985, 3.765, 20.36], [1.599, 0.142, 22.974], [5.112, 5.137, 20.888], [5.1, 5.392, 22.977], [5.1, 9.272, 24.449], [8.599, 0.143, 22.976], [6.85, 3.977, 22.493], [8.363, 3.669, 18.752], [6.44, 0.969, 15.67], [1.599, 9.272, 24.447], [0.538, 9.687, 18.593], [7.098, 7.587, 19.205], [3.351, 9.226, 22.492], [10.351, 2.728, 24.077], [1.642, 0.865, 18.826], [1.6, 5.392, 22.977], [1.599, 6.832, 24.501], [5.066, 1.677, 16.94], [9.632, 2.757, 13.732], [1.996, 8.805, 12.208], [10.301, 8.336, 10.971], [1.627, 7.781, 20.728], [1.51, 6.228, 18.914], [9.008, 9.979, 17.275], [10.223, 6.554, 15.466], [7.974, 1.737, 16.755], [7.014, 9.527, 15.98], [2.46, 8.748, 16.689], [8.646, 9.854, 20.73], [3.884, 4.139, 16.475], [6.203, 3.985, 13.456], [4.209, 2.919, 13.748], [8.614, 5.231, 20.796], [1.776, 1.841, 14.261], [10.3, 1.52, 15.877], [7.142, 2.262, 14.208], [6.621, 7.378, 15.723], [3.61, 5.008, 18.767]]}, "structure_after_r2SCAN": {"cell_angstrom": [10.5, 10.5, 30.0], "elements": "O O Si O O O O O O O Si O O O Si Si O O Si Si O O Si Si O O Si O Si Si O Si Si Si Si Si O Si Si O Si O Si O O O O O Si O O O O O O Si O O O O O O O Si O O Si O O O O O Hf O O Hf O O O O O Hf Hf Hf O Hf O O O O Hf O O O Hf O O Hf Hf O O O O O O O Hf O O O Hf Hf Hf O O O O O O O O Hf O O O Hf Hf Hf O Hf O Hf O O Hf O O O O Hf Hf Hf O O Sr O O O Ce Sr Ce O O Sr O Sr Ce O O O O O Ce O", "tags": "01011101001011010000100101111100011100000000010100001111011111011111100021121221221111222221221111221121121221112112212122112112122221121122122111111111111111111111", "positions_angstrom": [[8.918, 8.432, 8.677], [3.083, 1.013, 12.124], [9.775, 1.052, 7.444], [8.113, 10.04, 10.428], [8.017, 7.451, 11.06], [5.828, 0.122, 11.41], [4.837, 8.443, 8.275], [0.806, 0.339, 11.22], [6.283, 1.078, 8.891], [0.777, 1.049, 6.856], [5.639, 9.694, 12.755], [5.702, 6.305, 5.847], [1.628, 3.297, 16.379], [4.835, 6.795, 10.254], [7.134, 6.383, 6.719], [1.414, 1.845, 15.763], [3.78, 4.45, 5.592], [2.109, 9.531, 5.731], [1.842, 8.138, 6.573], [5.511, 2.351, 8.245], [7.012, 8.831, 13.028], [2.535, 3.349, 7.546], [4.111, 5.93, 6.243], [8.561, 3.368, 10.728], [6.579, 3.515, 8.023], [8.354, 6.739, 16.722], [0.367, 1.52, 10.242], [4.59, 8.439, 12.37], [7.52, 7.334, 12.598], [8.872, 8.596, 10.272], [4.159, 5.885, 7.866], [8.142, 3.76, 7.745], [2.794, 3.078, 9.115], [2.858, 2.359, 13.065], [2.413, 5.023, 11.455], [0.874, 7.656, 11.958], [8.94, 2.442, 7.144], [2.239, 0.499, 6.429], [9.228, 8.556, 7.087], [8.087, 7.658, 6.317], [5.133, 6.892, 8.71], [8.111, 5.044, 6.72], [3.501, 2.99, 6.281], [4.367, 2.756, 9.314], [4.866, 2.257, 6.771], [10.048, 2.675, 11.04], [2.849, 6.98, 5.924], [6.148, 6.391, 12.456], [3.508, 9.333, 8.605], [3.264, 0.193, 7.711], [6.653, 6.576, 8.261], [2.259, 8.384, 8.142], [8.205, 6.74, 13.9], [1.434, 6.286, 11.214], [3.702, 5.725, 12.243], [2.326, 10.238, 11.425], [0.204, 7.961, 6.629], [2.629, 4.451, 9.962], [7.53, 2.101, 10.797], [5.094, 7.074, 16.927], [5.25, 10.501, 14.055], [2.106, 0.699, 16.65], [8.663, 4.085, 9.256], [6.934, 0.66, 10.357], [3.229, 9.812, 10.123], [8.192, 4.225, 12.015], [4.737, 6.917, 11.844], [1.755, 2.006, 9.621], [0.378, 7.119, 13.347], [9.102, 10.183, 6.834], [2.8, 1.732, 5.499], [9.939, 0.973, 9.063], [10.354, 7.966, 23.938], [9.865, 7.384, 19.206], [0.134, 2.202, 18.754], [6.854, 2.718, 23.94], [10.291, 4.92, 18.332], [1.607, 4.011, 24.312], [3.354, 1.242, 22.551], [10.53, 8.476, 15.824], [10.353, 9.217, 22.354], [3.354, 2.716, 23.938], [4.948, 1.042, 18.795], [5.13, 6.56, 19.008], [3.063, 2.218, 19.194], [8.434, 6.02, 18.647], [8.604, 1.572, 24.364], [3.354, 6.493, 22.552], [6.855, 6.492, 22.552], [8.603, 9.261, 24.312], [8.605, 5.38, 22.84], [5.38, 2.651, 19.941], [10.355, 6.495, 22.548], [1.603, 1.57, 24.362], [3.318, 8.946, 20.273], [8.512, 2.559, 20.824], [5.021, 10.458, 20.698], [10.0, 3.615, 20.169], [3.354, 7.966, 23.939], [5.104, 1.57, 24.364], [1.62, 10.481, 20.654], [2.072, 3.662, 12.33], [10.354, 1.244, 22.552], [5.818, 5.111, 14.993], [1.663, 6.425, 16.67], [5.105, 6.82, 24.364], [9.523, 3.076, 17.047], [6.853, 9.216, 22.356], [10.353, 3.967, 22.358], [9.478, 4.285, 15.48], [6.745, 9.238, 20.188], [10.485, 8.959, 20.255], [6.856, 7.965, 23.939], [5.06, 7.93, 20.503], [6.579, 10.428, 18.598], [5.1, 4.011, 24.313], [8.601, 4.012, 24.314], [1.589, 4.602, 20.526], [6.854, 1.243, 22.552], [3.438, 10.173, 18.607], [8.607, 6.82, 24.364], [5.104, 0.13, 22.839], [6.53, 5.147, 18.634], [3.283, 7.604, 18.703], [3.354, 3.966, 22.354], [3.557, 3.83, 20.247], [6.988, 3.773, 20.226], [1.603, 0.131, 22.837], [5.122, 5.149, 20.745], [5.104, 5.381, 22.84], [5.104, 9.26, 24.312], [8.603, 0.132, 22.839], [6.854, 3.965, 22.356], [8.357, 3.67, 18.62], [6.437, 0.985, 15.619], [1.602, 9.261, 24.31], [0.554, 9.69, 18.456], [7.091, 7.596, 19.064], [3.354, 9.215, 22.355], [10.354, 2.716, 23.94], [1.652, 0.87, 18.713], [1.603, 5.381, 22.84], [1.603, 6.82, 24.364], [5.066, 1.73, 16.85], [9.61, 2.699, 13.699], [2.01, 8.837, 12.183], [10.334, 8.385, 10.915], [1.625, 7.787, 20.595], [1.512, 6.236, 18.809], [9.061, 9.976, 17.128], [10.279, 6.554, 15.396], [7.99, 1.75, 16.623], [7.02, 9.553, 15.884], [2.492, 8.761, 16.588], [8.649, 9.854, 20.578], [3.896, 4.155, 16.408], [6.218, 4.013, 13.409], [4.203, 2.964, 13.674], [8.615, 5.238, 20.652], [1.759, 1.834, 14.143], [10.317, 1.53, 15.779], [7.106, 2.268, 14.11], [6.631, 7.412, 15.667], [3.607, 5.025, 18.654]]}, "run_times": ["melt and quench of 2 cells with the learned potential PET-MAD, 64 runs (164 atoms): 2,319 to 6,924 s each on 4 vCPUs (AMD EPYC, Intel Xeon).", "r²SCAN relaxation, 128 runs (164 atoms): 512 to 8,379 s each on 16 vCPUs (AMD EPYC, Intel Xeon).", "HSE06 single point, 4 runs (164 atoms): 915 to 1,430 s each on 16 vCPUs (Intel Xeon)."]}